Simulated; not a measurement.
{"series": "H on the dangling bonds in a stack of HfO₂ on Si(001)", "what_changes": "the site", "about": "These values are gathered from the members' own records, and the series may have further members that aren't given here. A pair of members is compared in the methods that have both. The methods disagree on it if two put it in opposite orders, each by more than any stated margin, and it's otherwise too close to tell if one is within that margin. Signs are counted likewise. A percentage is null where the mean size is within the margin. Agreement between methods doesn't show that they're right.", "quantities": [{"quantity": "the binding energy against the free atoms or radicals, in eV, with the Fermi level at mid-gap in Si", "methods_and_checks": ["Plane-wave PAW DFT, with waves that fade out about a cutoff of 510 eV and end at 561, the one k-point (¼, ¼, ¼) and 0.01 eV of Gaussian smearing. The meta-GGA r²SCAN and the screened hybrid HSE06 each relaxed all the atoms, at a fixed lattice. The learned potential PET-MAD proposed the forms. Each defect is in its lowest held charge, and a group such as OH is whole unless a note says otherwise. A layer's band edges are calculated apart, in the same functional on a k-mesh, and lined up by the potential at its inner atoms. They are the bulk material's, and lack a thin layer's confinement, though a monolayer's are those of the lone sheet. A crystal's have r²SCAN's shift from spin–orbit coupling, which nothing else has, and a glass's lie in the tails of its bands. Against 10 measured activation energies of H₂'s reaction with dangling bonds and of the H's loss, with zero-point terms, HSE06 was 0.35 eV off on average (16% of their size). That missed our marks, but beat predicting no change between like cases. The others' mean misses were: HISS 0.36 eV (17%), r²SCAN 0.39 eV (18%). At the Si and Ge of a channel, its barriers counted from H₂ in the gas were on average 0.33 eV too low (21%), and its energies to free an H atom 0.48 eV too high (18%). Some of the measured barriers count from H₂ dissolved in the oxide, which could move that first error by 0.1 eV (6%) either way. Those are all in Si, SiGe, SiC or SiO₂, and no other material's, passivant's or step's energy was checked. r²SCAN's anharmonic X–H stretches were on average 2.6% from 12 measured ones, some of them on free surfaces. That failed our check, as it did no better between like cases than predicting no change. Against 10 measured levels of dangling bonds at Si and SiC under SiO₂, HSE06 was 0.58 eV off on average (28% of the gap). That failed our check, as it did no better between like cases than predicting no change. On Si its +1/0 levels were on average 0.31 eV too low (28%), and its 0/−1 levels 0.13 eV too high (12%). On SiC those of a C adatom over a second-layer C, which may not be the measured centre, were 2.01 eV too high (62%). Against 46 measured levels of main-group defects in bulk crystals, placed in the middle of such stacks' channels, HSE06 gave a value for 43, and was 0.13 eV off on average (7% of the gap). That missed our marks, but beat predicting no change between like cases. Against 24 measured levels of transition metals placed likewise, HSE06 was 0.18 eV off on average (13% of the gap). That passed our check. Against 9 measured levels in insulators, which are less surely assigned, HSE06 gave a value for 7, and was 0.54 eV off on average (8% of the insulator's calculated gap), mostly too low. That missed our marks, but beat predicting no change between like cases. Against 36 measured valence offsets at insulators, HSE06 was 0.73 eV off on average (36% of their size), mostly too low. That missed our marks, but beat predicting no change between like cases. HSE06's isotropic hyperfine couplings were a median of 22% from 9 measured ones. That missed our marks, but beat predicting no change between like cases. For HfO₂ on Si(001), the HSE06 barrier for holes from Si into amorphous HfO₂, as a mean over its interfaces, is 0.20 eV (8%) under the median of 6 laboratories' measurements, which span 0.6 eV. For HfO₂ on Si(001), the HSE06 barrier for electrons from the valence edge of Si into amorphous HfO₂, as a mean over its interfaces, is 0.07 eV (2%) under one laboratory's measurement. "], "members": [{"member": "a dangling bond on Si, backed by three Si, at H111, 0.6 Å into the Si from interface 1, the upper (001) face of Si under HfO₂", "note": "Bare: In r²SCAN charge +1 lies 0.39 eV lower, by its relaxation alone, once the defect has moved to a site nearby, which isn't counted here.", "HSE06": 3.29, "HISS": 3.36, "r²SCAN": 3.3}, {"member": "a dangling bond on Si, backed by three Si, at H124, 0.7 Å into the Si from interface 2, the lower (001) face of Si under HfO₂", "note": "At mid-gap HSE06 has the charge −1 when bare, and 0 with the passivant.", "HSE06": 2.91, "HISS": 3.1, "r²SCAN": 2.91}, {"member": "a dangling bond on Si, backed by two Si and one O, at H113, 0.5 Å into the Si from interface 1, the upper (001) face of Si under HfO₂", "HSE06": 3.6, "HISS": 3.67, "r²SCAN": 3.63}, {"member": "a dangling bond on Si, backed by two Si and one O, at H122, 0.6 Å into the Si from interface 2, the lower (001) face of Si under HfO₂", "HSE06": 3.57, "HISS": 3.65, "r²SCAN": 3.61}], "agreement": {"margin": 0.05, "all methods": {"on_each_member's_sign": {"agree": 4, "disagree": 0}, "on_each_pair's_order": {"agree": 5, "disagree": 0, "too_close_to_tell": 1}}, "HISS against HSE06": {"on_each_member's_sign": {"agree": 4, "disagree": 0}, "on_each_pair's_order": {"agree": 5, "disagree": 0, "too_close_to_tell": 1}, "mean_difference": 0.102, "mean_absolute_difference_as_percent_of_the_mean_size": 3.1, "mean_absolute_difference_in_changes_between_members_as_percent_of_their_mean_size": 15.7}, "r²SCAN against HSE06": {"on_each_member's_sign": {"agree": 4, "disagree": 0}, "on_each_pair's_order": {"agree": 5, "disagree": 0, "too_close_to_tell": 1}, "mean_difference": 0.02, "mean_absolute_difference_as_percent_of_the_mean_size": 0.6, "mean_absolute_difference_in_changes_between_members_as_percent_of_their_mean_size": 6.0}}}, {"quantity": "the energy that passivation takes up, in eV, with atoms exchanged with their elements and the Fermi level at mid-gap in Si", "methods_and_checks": ["Plane-wave PAW DFT, with waves that fade out about a cutoff of 510 eV and end at 561, the one k-point (¼, ¼, ¼) and 0.01 eV of Gaussian smearing. The meta-GGA r²SCAN and the screened hybrid HSE06 each relaxed all the atoms, at a fixed lattice. The learned potential PET-MAD proposed the forms. Each defect is in its lowest held charge, and a group such as OH is whole unless a note says otherwise. A layer's band edges are calculated apart, in the same functional on a k-mesh, and lined up by the potential at its inner atoms. They are the bulk material's, and lack a thin layer's confinement, though a monolayer's are those of the lone sheet. A crystal's have r²SCAN's shift from spin–orbit coupling, which nothing else has, and a glass's lie in the tails of its bands. Against 10 measured activation energies of H₂'s reaction with dangling bonds and of the H's loss, with zero-point terms, HSE06 was 0.35 eV off on average (16% of their size). That missed our marks, but beat predicting no change between like cases. The others' mean misses were: HISS 0.36 eV (17%), r²SCAN 0.39 eV (18%). At the Si and Ge of a channel, its barriers counted from H₂ in the gas were on average 0.33 eV too low (21%), and its energies to free an H atom 0.48 eV too high (18%). Some of the measured barriers count from H₂ dissolved in the oxide, which could move that first error by 0.1 eV (6%) either way. Those are all in Si, SiGe, SiC or SiO₂, and no other material's, passivant's or step's energy was checked. r²SCAN's anharmonic X–H stretches were on average 2.6% from 12 measured ones, some of them on free surfaces. That failed our check, as it did no better between like cases than predicting no change. Against 10 measured levels of dangling bonds at Si and SiC under SiO₂, HSE06 was 0.58 eV off on average (28% of the gap). That failed our check, as it did no better between like cases than predicting no change. On Si its +1/0 levels were on average 0.31 eV too low (28%), and its 0/−1 levels 0.13 eV too high (12%). On SiC those of a C adatom over a second-layer C, which may not be the measured centre, were 2.01 eV too high (62%). Against 46 measured levels of main-group defects in bulk crystals, placed in the middle of such stacks' channels, HSE06 gave a value for 43, and was 0.13 eV off on average (7% of the gap). That missed our marks, but beat predicting no change between like cases. Against 24 measured levels of transition metals placed likewise, HSE06 was 0.18 eV off on average (13% of the gap). That passed our check. Against 9 measured levels in insulators, which are less surely assigned, HSE06 gave a value for 7, and was 0.54 eV off on average (8% of the insulator's calculated gap), mostly too low. That missed our marks, but beat predicting no change between like cases. Against 36 measured valence offsets at insulators, HSE06 was 0.73 eV off on average (36% of their size), mostly too low. That missed our marks, but beat predicting no change between like cases. HSE06's isotropic hyperfine couplings were a median of 22% from 9 measured ones. That missed our marks, but beat predicting no change between like cases. For HfO₂ on Si(001), the HSE06 barrier for holes from Si into amorphous HfO₂, as a mean over its interfaces, is 0.20 eV (8%) under the median of 6 laboratories' measurements, which span 0.6 eV. For HfO₂ on Si(001), the HSE06 barrier for electrons from the valence edge of Si into amorphous HfO₂, as a mean over its interfaces, is 0.07 eV (2%) under one laboratory's measurement. "], "members": [{"member": "a dangling bond on Si, backed by three Si, at H111, 0.6 Å into the Si from interface 1, the upper (001) face of Si under HfO₂", "note": "Bare: In r²SCAN charge +1 lies 0.39 eV lower, by its relaxation alone, once the defect has moved to a site nearby, which isn't counted here.", "HSE06": -1.02, "HISS": -1.1, "r²SCAN": -0.96}, {"member": "a dangling bond on Si, backed by three Si, at H124, 0.7 Å into the Si from interface 2, the lower (001) face of Si under HfO₂", "note": "At mid-gap HSE06 has the charge −1 when bare, and 0 with the passivant.", "HSE06": -0.65, "HISS": -0.84, "r²SCAN": -0.58}, {"member": "a dangling bond on Si, backed by two Si and one O, at H113, 0.5 Å into the Si from interface 1, the upper (001) face of Si under HfO₂", "HSE06": -1.33, "HISS": -1.41, "r²SCAN": -1.29}, {"member": "a dangling bond on Si, backed by two Si and one O, at H122, 0.6 Å into the Si from interface 2, the lower (001) face of Si under HfO₂", "HSE06": -1.31, "HISS": -1.39, "r²SCAN": -1.27}], "agreement": {"margin": 0.05, "all methods": {"on_each_member's_sign": {"agree": 4, "disagree": 0}, "on_each_pair's_order": {"agree": 5, "disagree": 0, "too_close_to_tell": 1}}, "HISS against HSE06": {"on_each_member's_sign": {"agree": 4, "disagree": 0}, "on_each_pair's_order": {"agree": 5, "disagree": 0, "too_close_to_tell": 1}, "mean_difference": -0.107, "mean_absolute_difference_as_percent_of_the_mean_size": 10.0, "mean_absolute_difference_in_changes_between_members_as_percent_of_their_mean_size": 14.2}, "r²SCAN against HSE06": {"on_each_member's_sign": {"agree": 4, "disagree": 0}, "on_each_pair's_order": {"agree": 5, "disagree": 0, "too_close_to_tell": 1}, "mean_difference": 0.0525, "mean_absolute_difference_as_percent_of_the_mean_size": 4.9, "mean_absolute_difference_in_changes_between_members_as_percent_of_their_mean_size": 4.7}}}]}